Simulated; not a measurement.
{"formula": "Cr2F5", "space_group": "C2/c", "property": "a calculation that gave no result", "of": {"calculation": "a swap", "settings": {"elements": "electronegative"}}, "method": {"name": "a swap, for the crystal as relaxed in r²SCAN+U (U = 1 eV on Cr)", "program": "dft"}, "notes": ["The remaining notes are on the crystal's structure and ground state.", "In our tests on five chlorides and bromides, the gap in r²SCAN with a U was up to 1.5 eV too narrow. We have tested no fluoride, whose gap may be several eV too narrow.", "r²SCAN+U can choose the wrong magnetic order, or give one to a crystal that really has none."], "caution": "The crystal's structure or ground state is in some doubt; see the notes after the results.", "structure": {"cell": {"a": 7.809, "b": 7.456, "c": 7.131, "beta": 120.53}, "sites": [["Cr", "4c", 0.25, 0.25, 0], ["Cr", "4d", 0.25, 0.25, 0.5], ["F", "4e", 0, 0.1842, 0.25], ["F", "8f", 0.1326, 0.2232, 0.6787], ["F", "8f", 0.1811, 0.4957, 0.4603]], "relaxed_in": "r²SCAN+U (U = 1 eV on Cr)", "starting_structure": "a measured one from the Crystallography Open Database"}, "ground_state": {"method": "r²SCAN+U", "program": "dft", "energy_above_hull_meV_per_atom": 10, "magnetic_order": "antiferromagnetic"}, "notes_on_the_results": {"notes": ["The calculation didn't finish.", "The remaining notes are on the crystal's structure and ground state.", "The lowest calculated mixture of competing phases rests on the fitted energy of Cr, with which that metal's compounds are usually off by 0.1 eV for each of its atoms, and seldom by over 0.3. Alloys and other metal-rich compounds of Cr are left out in r²SCAN+U, and one of them might lower the mixture.", "In rougher runs, whose k-points may differ, another magnetic order lies only 0.6 meV per Cr above the one that is given, and has a gap in r²SCAN+U that is about 0.4 eV wider."]}, "run_times": {"this_calculation": ["The learned potential PET-OMat, relaxations of a supercell with an antisite pair (84 atoms, 7 defect positions): 2.1 min on 16 vCPUs (AMD EPYC).", "r²SCAN+U relaxation in a fixed cell, with its SCF unconverged (84 atoms, 8 k-points, spin-polarised, 2 steps): 37 min on 16 vCPUs (Intel Xeon).", "r²SCAN+U relaxation in a fixed cell, unfinished (84 atoms, 8 k-points, spin-polarised): 10 h on 32 vCPUs (Intel Xeon).", "r²SCAN+U relaxation in a fixed cell, 6 runs (84 atoms, 8 k-points, spin-polarised): from 9.4 min (27 steps) to 13 min (33 steps) on 16 vCPUs (Intel Xeon), summing to 70 min.", "r²SCAN+U single point, 7 runs (spin-polarised): from 23 s (28 atoms, 81 k-points) to 1.9 min (84 atoms, 8 k-points) on 16 vCPUs (Intel Xeon), summing to 9.4 min.", "r²SCAN+U single point (28 atoms, 24 k-points, spin-polarised): 57 s on 4 vCPUs (Intel Xeon).", "Together these used 352 vCPU-hours."]}}